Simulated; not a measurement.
{"formula": "Cs2HgCl4", "space_group": "Pnma", "property": "relaxed structure and ground state", "method": {"name": "optB88-vdW", "program": "VASP 6.6.1", "in_general": "The crystal is relaxed with density functional theory in VASP, a plane-wave PAW code, using optB88-vdW, a nonlocal van der Waals functional, with spin. DFT starts from a learned potential's guess (PET-MAD or PET-OMat) where that lies near the starting structure, and from the starting structure too where the guess goes far. A few collinear magnetic orders are tried wherever a moment survives, and the relaxation keeps the starting symmetry unless such an order lowers it. All this is at 0 K, for perfectly ordered crystals, without zero-point energy, spin–orbit coupling or a Hubbard U. VASP gives the energies, forces and stresses, and our own optimiser moves the atoms and the cell, with the stress corrected for the finite cutoff."}, "values": {"volume_Å3_per_atom": 34.91, "density_g_per_cm3": 4.13, "formation_energy_eV_per_atom": -1.647, "band_gap_eV": 2.72, "least_direct_gap_eV": 2.72, "magnetic_order": "none"}, "structure": {"cell": {"a": 9.926, "b": 7.476, "c": 13.172}, "sites": [["Cs", "4c", 0.0204, 0.25, 0.17], ["Cs", "4c", 0.3845, 0.25, 0.9142], ["Hg", "4c", 0.2873, 0.25, 0.5789], ["Cl", "4c", 0.0365, 0.25, 0.9007], ["Cl", "4c", 0.1794, 0.25, 0.4024], ["Cl", "8d", 0.1704, 0.5191, 0.6544]], "relaxed_in": "optB88-vdW", "starting_structure": "a calculated one from the Materials Project", "before_relaxation": {"space_group": "Pnma", "cell": {"a": 9.948, "b": 7.573, "c": 13.672}, "sites": [["Cs", "4c", 0.0157, 0.25, 0.1773], ["Cs", "4c", 0.3851, 0.25, 0.9252], ["Hg", "4c", 0.2881, 0.25, 0.5756], ["Cl", "4c", 0.0354, 0.25, 0.9144], ["Cl", "4c", 0.1788, 0.25, 0.4069], ["Cl", "8d", 0.1754, 0.5139, 0.6519]]}}, "notes_on_the_results": {"notes": ["Relaxed Cs₂HgCl₄: space group Pnma, 28 atoms in the primitive cell, 34.91 Å³ per atom, 4.13 g/cm³", "Neighbours: Cs1 has 9 Cl at 3.44 to 3.89 Å. Cs2 has 8 Cl at 3.46 to 3.79 Å [3 more Cl at 4.41 to 4.50 Å]. Hg has 4 Cl (1 at 2.49, 2 at 2.53 and 1 at 2.56 Å) [HgCl₄ tetrahedron, angles 100 to 121°]. Cl1 has 1 Hg at 2.49 Å and 4 Cs (1 at 3.46, 1 at 3.55 and 2 at 3.89 Å). Cl2 has 1 Hg at 2.56 Å and 5 Cs (1 at 3.44, 1 at 3.52 and 3 at 3.79 Å). Cl3 has 1 Hg at 2.53 Å and 4 Cs at 3.45 to 3.64 Å. The shortest Cs–Hg distance is 4.00 Å.", "Formation energy: −1.647 eV per atom, from bcc Cs (space group Im-3m), β-Hg (space group I4/mmm; optB88-vdW puts this form 26 meV per atom lower than α-Hg) and Cl₂ molecules.", "Magnetism: no moments survive from a start with parallel spins.", "Band gap (optB88-vdW): 2.72 eV, direct, at Γ."]}, "run_times": {"this_calculation": ["The learned potential PET-MAD, first guess at the structure, which DFT may not use (28 atoms): 12 s on 4 vCPUs (AMD EPYC).", "VASP, optB88-vdW single point, 2 runs (28 atoms): 4.3 min (8 k-points, spin-polarised, light settings) and 4.4 min (24 k-points) on 32 vCPUs (Intel Xeon).", "The learned potential PET-OMat, finite-difference Hessian to precondition DFT's relaxation (28 atoms): 14 s on 4 vCPUs (AMD EPYC).", "VASP, optB88-vdW relaxation (28 atoms, 8 k-points, 5 steps): 6.6 min on 32 vCPUs (AMD EPYC).", "VASP, optB88-vdW single point with band energies (28 atoms, 12 k-points, bands at 51 k-points): 13 min on 32 vCPUs (Intel Xeon).", "Together these used 15 vCPU-hours."]}}